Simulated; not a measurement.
{"formula": "Rb4Al2S5", "space_group": "Pna2_1", "property": "effective masses", "method": {"name": "r²SCAN+rVV10 without spin–orbit coupling or phonons, as the bare bands' conductivity masses, averaged over each edge's carriers at 300 K", "program": "The DFT code and BoltzTraP2 26.3.1", "known_error": "We have no test on bands as narrow as its holes', whose masses depend strongly on the functional, and whose real carriers often hop as small polarons, while in our tests the electrons' masses of 12 semiconductors were 8% off HSE06's."}, "notes": ["A carrier's mass is the harmonic mean over directions.", "The distance to the next band is the least at one k-point, among the states within 0.1 eV of the edge.", "Spin–orbit coupling splits a degenerate valence top, and can make the holes' density-of-states mass lighter.", "Coordinates of k are in the reciprocal axes of the conventional cell.", "The remaining notes are on the crystal's structure and ground state.", "The gap in r²SCAN+rVV10 is typically 20 to 30% too narrow, by our tests."], "values": {"electron_mass_mₑ": 0.35, "electron_density_of_states_mass_mₑ": 0.34, "effective_density_of_conduction_states_at_300_K_per_cm3": 5e+18, "conduction_bottom_at": "Γ", "distance_to_the_next_conduction_band_eV": 0.66, "hole_mass_mₑ": 9.1, "hole_masses_by_direction_mₑ": {"along a": 5.2, "along c": 8.9, "along b": 41}, "hole_density_of_states_mass_mₑ": 9.6, "effective_density_of_valence_states_at_300_K_per_cm3": 7.5e+20, "valence_top_at": "zone-boundary point k = (0, 0.5, 0.5)", "distance_to_the_next_valence_band_eV": 0.0}, "structure": {"cell": {"a": 11.454, "b": 11.455, "c": 9.58}, "sites": [["Rb", "4a", 0.0177, 0.1087, 0], ["Rb", "4a", 0.0533, 0.5779, 0.4778], ["Rb", "4a", 0.2428, 0.3895, 0.739], ["Rb", "4a", 0.2462, 0.0751, 0.6318], ["Al", "4a", 0.0403, 0.7809, 0.9467], ["Al", "4a", 0.2502, 0.7368, 0.7646], ["S", "4a", 0.0081, 0.7467, 0.1702], ["S", "4a", 0.0887, 0.6245, 0.8143], ["S", "4a", 0.102, 0.1177, 0.3364], ["S", "4a", 0.2088, 0.8894, 0.908], ["S", "4a", 0.2366, 0.2869, 0.0437]], "relaxed_in": "r²SCAN+rVV10", "starting_structure": "a calculated one from the Materials Project"}, "ground_state": {"method": "r²SCAN+rVV10", "program": "dft", "energy_above_hull_meV_per_atom": 0, "magnetic_order": "none"}, "notes_on_the_results": {"notes": ["Two bands meet at the valence top, to within 5 meV."]}, "run_times": {"this_property": ["r²SCAN+rVV10 single point with band energies, 7 runs (44 atoms, 8 k-points): from 14 s (bands at 1 k-point) to 8.4 min (bands at 320 k-points) on 16 vCPUs (AMD EPYC), summing to 21 min.", "BoltzTraP2, band interpolation and Boltzmann transport (44 atoms, 17 bands, 256 irreducible k-points): 7 s on 4 vCPUs (AMD EPYC).", "Together these used 5.7 vCPU-hours."]}}